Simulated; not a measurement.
{"fragment": "Ru(dmbd)(CO)3", "formula": "RuC9H10O3", "covered_by": "dmbd*, 1 in the cell, or 0.6 a nm²", "abbreviations": {"dmbd": "2,3-dimethylbutadiene, C6H10"}, "face": "Ru(0001)", "about": "Part of a network of reactions for the thermal atomic layer deposition of Ru on itself. The slab was cut from the crystal at rev-vdW-DF2's lattice (a = 2.711, c = 4.276 Å), and is 6.4 Å thick, with its lowest 50% of atoms held. In rev-vdW-DF2's tests of this slab with Cl, CO and an adatom, a finer k-mesh than the energies' moved an energy of adsorption by up to 0.01 eV (0.5%), a wider cell (where the site was the same) by 0.01 eV (0.6%), and more held layers by 0.07 eV (3.3%), where the percentages are of those energies' mean size.", "method": "Plane-wave PAW DFT in our DFT code. rev-vdW-DF2 made the structures and vibrations, from starts that learned potentials proposed, and r²SCAN+rVV10, optB88-vdW and RPBE are single points on those structures. optB88-vdW is close kin to rev-vdW-DF2, so their agreement shows little. RPBE has no dispersion, so it binds large fragments too weakly, to the slab and to each other. A star marks what is adsorbed. Energies are electronic, with no zero-point energy unless they say so. PET-MAD ran with D3 dispersion. The slab is Ru100, with its lowest 50 atoms held, in a cell of 1.59 nm² by 25 Å, with a dipole correction. Its k-mesh is 2×2 shifted for structures and 3×3 shifted for energies, which are extrapolated from a Gaussian smearing of 0.2 eV. Each energy had a search for lower electronic states. rev-vdW-DF2's also tested for a magnet, and the other methods have spin only where it found one. In a bond or a structure the slab's atoms are marked (s) and the layer's (l), and z is from the slab's highest atom under the layer alone. Atoms count as bonded within 1.22 times the sum of their covalent radii plus 0.1 Å, and hollows of different stacking aren't told apart. Wavenumbers are with the slab held still, so by the reduced mass the stretch of a bond to one of its atoms is too low, by up to about half where that atom is much the lighter. The layer is held still too, so the stretch of a heavy atom's bond to one of its light atoms can be several times too low. The layer's copies are spectators, and whatever the equation names is added to them. Every structure has that same count, which stay whole on the slab but are arranged anew, and its energy is taken against the layer alone, as its own search arranged it, which needn't be the lowest way. What is added can squeeze the spectators into the rest of a small cell, which can cost more than on a wide face at this coverage. Only a metal atom that is added, bare or in a complex, may bond to spectators, and not if one of its ligands is their like. Any other bond to one counts as another species, and so as another step. Whether such a layer would form, or last at a process's temperature, isn't tested here.", "the_layer_alone_in_rev-vdW-DF2": {"copies_by_their_bonds": {"C to 1 Ru (×3); C to 3 Ru": 1}}, "known_errors": ["Against 9 binding energies of H, O and small molecules on Ru, Rh and Ir, derived from measurements, the mean absolute error was 0.33 eV (29% of the mean size) in rev-vdW-DF2, 0.49 (43%) in r²SCAN+rVV10, 0.33 (29%) in optB88-vdW and 0.29 (25%) in RPBE. In rev-vdW-DF2, all of them were too strong. RPBE's error is mostly that of NH₃ and two alkanes, which it binds too weakly or not at all. In rev-vdW-DF2, 7 differences between them of over 0.2 eV (0.61 on average) were 25% off, and 100% had the right sign. So rev-vdW-DF2 missed our pass mark (0.2 eV and 25%, with differences under 50% off and 85% right in sign). Trends between faces are barely tested. No measured case had a halogen, a precursor or a large ligand, or was on Mo or a compound.", "In all 26 whole reactions that were checked against tabulated enthalpies (of metal halides, carbonyls and RuO₄), all four methods put the way from the gaseous precursor to the film too far uphill, by a mean 1.6 to 1.9 eV a molecule (47% to 57% of the mean size). Their spread doesn't show this error, and how it's shared among the steps is unknown.", "That check is of clean faces. Among spectators only two values were checked, water's binding among O on Ru and CO's barrier to burning among O on Rh (with 0.44 of a layer, against the measured 0.5), and the mean absolute error was 0.18 eV (20% of the mean size) in rev-vdW-DF2, 0.33 (37%) in r²SCAN+rVV10, 0.18 (21%) in optB88-vdW and 0.27 (30%) in RPBE. These are too few for a pass.", "A lower arrangement may exist. A fragment that is no step's reactant has seldom had such a start.", "Of 161 random states and tops on covered faces, a search twice as long from another seed found one lower by over 0.1 eV for 29 (18%), by 1.12 eV at most, and only a higher one for 25. It found one for 1 of the 2 that had none.", "In 14 random cases with no spin in the narrower cells, VASP's r²SCAN+rVV10 gave the saddles' heights over their two ends within 0.008 eV of this program's on average (1.0% of their mean size), and 0.04 eV at worst."], "search": "The learned potential PET-MAD relaxed 56 starts, and then 32 changes to the lowest. The starts brought the free molecule down onto the layer or into a hole in it, or took its poses from the clean face, so a lower form may lie behind a barrier. Another learned potential relaxed the lowest again. DFT relaxed 5 of the proposed structures.", "reaction": "Ru(dmbd)(CO)3(g) → Ru(dmbd)(CO)3*", "its_energy_eV": {"covered": {"rev-vdW-DF2": -3.73, "r²SCAN+rVV10": -4.31, "optB88-vdW": -3.7, "RPBE": -0.81, "range": "3.50 eV, 112% of their mean size (0.61 eV without RPBE)", "signs": "agree"}, "clean": {"rev-vdW-DF2": -3.77, "r²SCAN+rVV10": -4.39, "optB88-vdW": -3.63, "RPBE": -0.92}}, "rise_from_the_clean_face_eV": {"rev-vdW-DF2": 0.03, "r²SCAN+rVV10": 0.07, "optB88-vdW": -0.07, "RPBE": 0.11, "range": "0.18 eV, of values near zero (0.14 eV without RPBE)", "signs": "differ"}, "entrance": "PET-MAD pressed the molecule through the layer onto the slab and lifted it off in several ways, and DFT relaxed only the highest point of the lowest one or two, with the height of its centre held and springs that keep its bonds from stretching far, which can raise it. A point whose layer then moved by over 0.8 Å is passed over, so the easiest way in may be lower. It lay 4.8 Å from the slab, and at -0.26 eV against the free molecule in rev-vdW-DF2. So no clear barrier over the gas was seen, but the potential may hide one further in. The layer moved by up to 0.4 Å in that relaxation, so a point further in may lie higher.", "in_rev-vdW-DF2": {"bonded": "Ru to 3 Ru; C to 1 Ru (×3); C to 3 Ru", "bonded_on_the_clean_face": "Ru to 3 Ru; C to 1 Ru (×2); C to 3 Ru; C to 2 Ru; O to 1 Ru", "bonds_to_the_slab_Å": {"Ru1–Ru(s)": [2.62, 2.66, 2.8], "C11–Ru(s)": [2.22], "C18–Ru(s)": [2.05, 2.07, 2.11], "C20–Ru(s)": [2.02], "C22–Ru(s)": [2.08]}, "own_bonds_Å": {"Ru1–C2": 2.23, "Ru1–C5": 2.23, "C2–C5": 1.42, "C5–C6": 1.51, "Ru1–C10": 2.35, "C5–C10": 1.45, "C10–C11": 1.48, "C10–C14": 1.51, "Ru1–O19": 2.36, "C18–O19": 1.25, "Ru1–C20": 1.96, "C20–O21": 1.22, "Ru1–C22": 2.06, "C22–O23": 1.19}, "bader_charge_e": -1.14, "bader_charges_e": {"Ru1": 0.65, "C2": -0.14, "C5": -0.06, "C6": 0.04, "C10": -0.08, "C11": -0.17, "C14": 0.03, "C18": 0.4, "O19": -1.08, "C20": 0.61, "O21": -1.12, "C22": 0.74, "O23": -1.12}, "work_function_eV": {"the_layer_alone": 4.52, "with_it": 4.42}, "wavenumbers_cm-1": "45 60 68 78 90 114 160 167 171 195 203 208 212 228 258 260 288 308 314 340 352 376 395 404 406 412 425 446 459 465 497 530 566 592 705 737 869 882 929 962 984 998 1011 1019 1159 1185 1307 1341 1359 1364 1380 1398 1416 1431 1434 1442 1468 1573 1760 2830 2899 2928 2939 2990 3016 3047 3050 3071 3134", "to_the_nearest_spectators_Å": ["O23–H(l) 2.46"], "structure_Å": "Ru1 0.00 0.00 2.14; C2 0.04 -0.10 4.36; H3 -0.66 0.51 4.94; H4 1.10 0.11 4.52; C5 -0.41 -1.35 3.87; C6 -1.79 -1.83 4.23; H7 -2.34 -2.29 3.40; H8 -2.41 -1.01 4.63; H9 -1.68 -2.60 5.02; C10 0.46 -2.14 3.01; C11 -0.06 -3.25 2.20; H12 0.56 -4.16 2.33; H13 -1.11 -3.51 2.40; C14 1.93 -2.27 3.33; H15 2.06 -3.21 3.91; H16 2.35 -1.44 3.91; H17 2.53 -2.37 2.41; C18 2.63 0.30 1.28; O19 2.29 0.43 2.47; C20 -1.94 -0.09 1.84; O21 -3.05 0.02 2.32; C22 -0.05 2.06 2.17; O23 -0.03 2.90 3.00; Ru(s) 1.29 -0.47 -0.09; Ru(s) -0.06 1.91 0.09; Ru(s) -1.40 -0.48 -0.07; Ru(s) -0.03 -2.83 0.02; Ru(s) 4.05 -0.45 0.01; Ru(s) 2.69 1.96 -0.02; H(l) -1.00 5.14 2.79"}, "doubts": ["Some of these results are doubtful; see the notes after them."], "notes_on_the_results": {"doubts": ["Ru(dmbd)(CO)3* has a ligand that touches its Ru only by another atom than the usual C, which is 2.78 Å away.", "Ru(dmbd)(CO)3* on the clean face has a ligand that touches its Ru only by another atom than the usual C, which is 2.70 Å away.", "In rev-vdW-DF2 1 of 4 starts of Ru(dmbd)(CO)3* on the clean face didn't stay as they were. The lowest of those became Ru(dmbd)(CO)2* + CO*, 0.15 eV above the given state, which may be short-lived."]}, "run_times": ["a search for a fragment's layers with the learned potential PET-MAD (212 atoms): 4,407 s on 16 vCPUs (AMD EPYC).", "anneals by molecular dynamics, and relaxations with a learned potential, and not DFT (116 atoms): 146 s on one shared H100.", "relaxations with a learned potential, and not DFT, 2 runs (116 to 139 atoms): 2 to 3 s each on one shared H100.", "rev-vdW-DF2 relaxation of a slab in our DFT code, 10 runs (116 to 139 atoms): 194 to 2,372 s each on 16 vCPUs (AMD EPYC, Intel Xeon).", "rev-vdW-DF2 single point on a slab in our DFT code, with a search for lower electronic states, 5 runs (116 to 139 atoms): 61 to 2,707 s each on 16 vCPUs (AMD EPYC, Intel Xeon).", "a search for a fragment's poses with the learned potential PET-MAD (123 atoms): 978 s on 16 vCPUs (AMD EPYC).", "a search for a fragment's poses among spectators with the learned potential PET-MAD (139 atoms): 2,014 s on 16 vCPUs (Intel Xeon).", "r²SCAN+rVV10 single point on a slab in our DFT code, with a search for lower electronic states, 4 runs (116 to 139 atoms): 328 to 2,154 s each on 16 vCPUs (AMD EPYC, Intel Xeon).", "optB88-vdW single point on a slab in our DFT code, with a search for lower electronic states, 4 runs (116 to 139 atoms): 106 to 655 s each on 16 vCPUs (AMD EPYC, Intel Xeon).", "RPBE single point on a slab in our DFT code, with a search for lower electronic states, 4 runs (116 to 139 atoms): 72 to 167 s each on 16 vCPUs (AMD EPYC, Intel Xeon).", "rev-vdW-DF2 force constants of an adsorbate by finite differences in our DFT code, 4 runs (139 atoms): 1,858 to 2,802 s each on 16 vCPUs (AMD EPYC, Intel Xeon).", "rev-vdW-DF2 relaxation with a molecule's height held in our DFT code, with the learned potential PET-MAD choosing the steps, 2 runs (139 atoms): 627 to 646 s each on 16 vCPUs (AMD EPYC).", "a run of our DFT code that needed more memory, 2 runs (116 to 139 atoms): 341 to 356 s each on 16 vCPUs (AMD EPYC).", "rev-vdW-DF2 single point on a slab in our DFT code, with a search for lower electronic states, 2 runs (116 to 139 atoms): 618 to 2,382 s each on 32 vCPUs (AMD EPYC, Intel Xeon)."]}